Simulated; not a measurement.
{"formula": "Ni6GeS2", "space_group": "I4mm", "property": "relaxed structure and formation energy", "method": {"name": "r²SCAN", "program": "dft", "known_error": "On magnetic metals in our tests, it missed measured formation enthalpies by 0.08 eV per atom and volumes by 2% on average. Its competing phases and elements may have used any of our builds. Put on one zero, their energies agreed within 0.13 meV per atom in nine of ten, but about one magnetic run in fifty ended in another state."}, "notes": ["A learned potential took the relaxation's first steps, and DFT finished it. No distortion of lower symmetry was looked for, except any that an order of spins or orbitals brings, so the crystal may be unstable against one.", "The hull is built from a list of measured and predicted phases of these elements, in the same method. Most of those were relaxed by a learned potential and then loosely by DFT, which in a few left the potential's cell as it was.", "In our tests the cohesive energies of 22 transition metals missed by 0.4 eV per atom on average, and a compound carries its elements' errors in proportion.", "The states at the Fermi level are averaged over about 0.1 eV.", "A label such as Ni1 counts that element's sites, in the structure's order.", "Our list of phases has no other structure of this formula, so none was compared."], "caution": "Some of these results are doubtful; see the notes after them.", "values": {"formation_energy_eV_per_atom": -0.306, "energy_above_hull_meV_per_atom": 42, "cohesive_energy_eV_per_atom": 4.5, "band_gap_eV": 0.0, "states_at_fermi_level_per_eV_per_atom": 0.49, "unenhanced_sommerfeld_coefficient_mJ_per_K2_per_mol_of_atoms": 1.15, "density_g_per_cm3": 7.36, "volume_Å3_per_atom": 12.26, "magnetic_order": "ferrimagnetic", "kind_of_order_is_decided_in_this_method": false, "net_moment_μB_per_formula_unit": 0.17, "dimensions_of_bonding": 3, "is_polar": true, "nearest_neighbours_Å": {"Ni–S": 2.12, "Ni–Ge": 2.49}, "neighbours": {"Ni1": "4 Ge at 2.49 Å and 8 Ni (4 at 2.51 and 4 at 2.52 Å) [cuboctahedron]", "Ni2": "5 S (1 at 2.12 and 4 at 2.53 Å) and 4 Ni at 2.60 Å", "Ni3": "2 S at 2.19 Å (107° apart), 6 Ni (4 at 2.49 and 2 at 2.51 Å) and 2 Ge at 2.53 Å", "Ni4": "2 S at 2.27 Å, 8 Ni (4 at 2.49, 2 at 2.52 and 2 at 2.60 Å) and 2 Ge at 2.50 Å", "Ge": "12 Ni (4 at 2.49, 4 at 2.50 and 4 at 2.53 Å) [cuboctahedron]", "S1": "5 Ni (1 at 2.12 and 4 at 2.19 Å)", "S2": "8 Ni (4 at 2.27 and 4 at 2.53 Å)"}, "shortest_distances_of_other_pairs_Å": {"Ge–Ge": 3.52}, "lowest_mixture_of_other_formulas": [{"formula": "Ni3S2", "space_group": "R32", "share_of_atoms": 0.556, "formation_energy_eV_per_atom": -0.432, "structure_is_from": "the Materials Project"}, {"formula": "Ni3Ge", "space_group": "Pm-3m", "share_of_atoms": 0.444, "formation_energy_eV_per_atom": -0.244, "structure_is_from": "the Materials Project"}], "energy_above_that_mixture_meV_per_atom": 42}, "structure": {"cell": {"a": 3.517, "c": 17.839}, "sites": [["Ni", "2a", 0, 0, 0], ["Ni", "2a", 0, 0, 0.2916], ["Ni", "4b", 0, 0.5, 0.1002], ["Ni", "4b", 0, 0.5, 0.3988], ["Ge", "2a", 0, 0, 0.4981], ["S", "2a", 0, 0, 0.173], ["S", "2a", 0, 0, 0.8186]], "relaxed_in": "r²SCAN", "before_relaxation": {"source": "a guess, made by putting other elements into a structure that a learned potential had relaxed, and scaling its cell", "space_group": "I4mm", "cell": {"a": 3.524, "c": 17.963}, "sites": [["Ni", "2a", 0, 0, 0], ["Ni", "2a", 0, 0, 0.2927], ["Ni", "4b", 0, 0.5, 0.0983], ["Ni", "4b", 0, 0.5, 0.4016], ["Ge", "2a", 0, 0, 0.4991], ["S", "2a", 0, 0, 0.1731], ["S", "2a", 0, 0, 0.8181]]}}, "notes_on_the_results": {"notes": ["Through its 5 S, Ni2 shares edges with 8 Ni, and corners with 16 Ni (Ni–S–Ni 126 to 158°). Through its 2 S, Ni3 shares corners with 8 Ni (Ni–S–Ni 69 to 126°). Through its 2 S, Ni4 shares edges with 2 Ni, and corners with 10 Ni (Ni–S–Ni 67 to 131°). That count leaves out Ge.", "The formation energy is relative to ferromagnetic fcc Ni, diamond Ge and orthorhombic S₈.", "The magnetic order is undecided, since the lowest states are too close to rank with confidence. DFT often gives a metal weak moments that the real one lacks, so this one's may not be real."]}, "run_times": {"relaxation_and_ground_state": ["The learned potential PET-OMat, first guess at the structure, which DFT may not use (9 atoms): 11 s on 4 vCPUs (AMD EPYC).", "r²SCAN single point, 6 runs (9 atoms): from 13 s (512 k-points, light settings) to 48 s (800 k-points, spin-polarised) on 4 vCPUs (AMD EPYC), summing to 2.7 min.", "r²SCAN single point, 6 runs (18 atoms, spin-polarised): from 19 s (256 k-points, light settings) to 1.8 min (288 k-points, light settings) on 16 vCPUs, summing to 5.5 min.", "r²SCAN relaxation, 2 runs (9 atoms, 512 k-points, spin-polarised): 22 s (5 steps) and 23 s (6 steps) on 16 vCPUs (AMD EPYC).", "r²SCAN single point with band energies (18 atoms, 400 k-points, bands at 325 k-points, spin-polarised): 2.5 min on 16 vCPUs (AMD EPYC).", "Together these used 2.5 vCPU-hours."]}}